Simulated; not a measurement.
{"formula": "Ba2PdAg3Sb4", "space_group": "P-4m2", "property": "Bader charges", "method": {"name": "r²SCAN+rVV10, with Bader's analysis of the density", "program": "our DFT code", "known_error": "In our tests on over 100 crystals, our DFT code's and VASP's mean charges of an element differed by 0.01 e in the median, and by about 0.3 e at most, in perchlorates, where our DFT code's match a calculation with all the electrons."}, "notes": ["Sites are numbered by element in the order of the structure's list, and are given only where an element's atoms differ by 0.05 e or more.", "A Bader charge is not an oxidation state: in a salt it's usually smaller, and in an alloy it also counts how the atoms share the space.", "Our own script averages the atoms' charges, and gives any maximum of the density on a bond between two like atoms of a non-metal or metalloid to those atoms.", "Electrons between the atoms, as in an electride, count as an atom's unless the density has a maximum there.", "The values leave out spin–orbit coupling."], "structure": {"cell": {"a": 4.827, "c": 11.224}, "sites": [["Ba", "2g", 0, 0.5, 0.2398], ["Pd", "1a", 0, 0, 0], ["Ag", "1b", 0.5, 0.5, 0], ["Ag", "2g", 0, 0.5, 0.6354], ["Sb", "1c", 0.5, 0.5, 0.5], ["Sb", "1d", 0, 0, 0.5], ["Sb", "2g", 0, 0.5, 0.8788]], "relaxed_in": "r²SCAN+rVV10", "starting_structure": "a calculated one from the Alexandria database"}, "values": {"mean_charges_e": {"Ba": 1.31, "Pd": -0.51, "Ag": -0.27, "Sb": -0.32}, "charges_of_unlike_sites_e": {"Ag1": -0.19, "Ag2": -0.31, "Sb1": -0.29, "Sb2": -0.27, "Sb3": -0.36}, "mean_basin_volumes_Å3": {"Ba": 27.3, "Pd": 22.8, "Ag": 22.2, "Sb": 29.4}}, "ground_state": {"method": "r²SCAN+rVV10", "program": "our DFT code", "energy_above_hull_meV_per_atom": 60, "magnetic_order": "none"}, "run_times": {"this_property": ["Our DFT code, r²SCAN+rVV10 single point with Bader charges (10 atoms, 384 k-points): 59 s on 4 vCPUs (AMD EPYC)."]}}